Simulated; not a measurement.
{"formula": "NbMn2B4", "space_group": "Immm", "property": "relaxed structure and formation energy", "method": {"name": "r²SCAN", "program": "dft", "known_error": "On magnetic metals in our tests, it missed measured formation enthalpies by 0.08 eV per atom and volumes by 2% on average. Its competing phases and elements may have used one too. Put on one zero, their energies agreed within 0.13 meV per atom in nine of ten, but about one magnetic run in fifty ended in another state."}, "notes": ["A learned potential took the relaxation's first steps, and DFT finished it. No distortion of lower symmetry was looked for, except any that an order of spins or orbitals brings, so the crystal may be unstable against one.", "The hull is built from a list of measured and predicted phases of these elements, in the same method. Most of those were relaxed by a learned potential and then loosely by DFT, which in a few left the potential's cell as it was.", "In our tests the cohesive energies of 22 transition metals missed by 0.4 eV per atom on average, and a compound carries its elements' errors in proportion.", "The states at the Fermi level are averaged over about 0.1 eV.", "A label such as B1 counts that element's sites, in the structure's order.", "The formation energy is relative to bcc Nb, antiferromagnetic δ-Mn (lower in r²SCAN than its usual form) and α-rhombohedral B.", "Our list of phases has no other structure of this formula, so none was compared.", "r²SCAN can give a metal moments that are too large, or that the real one lacks, and can choose the wrong order."], "values": {"formation_energy_eV_per_atom": -0.605, "energy_above_hull_meV_per_atom": 0, "cohesive_energy_eV_per_atom": 5.98, "band_gap_eV": 0.0, "states_at_fermi_level_per_eV_per_atom": 0.25, "unenhanced_sommerfeld_coefficient_mJ_per_K2_per_mol_of_atoms": 0.6, "density_g_per_cm3": 6.58, "volume_Å3_per_atom": 8.86, "magnetic_order": "ferromagnetic", "kind_of_order_is_decided_in_this_method": true, "net_moment_μB_per_formula_unit": 4.68, "dimensions_of_bonding": 3, "is_polar": false, "nearest_neighbours_Å": {"B–B": 1.79, "Mn–B": 2.16, "Nb–B": 2.38}, "neighbours": {"Nb": "12 B (8 at 2.38 and 4 at 2.46 Å), 4 Mn at 2.86 Å and 4 Nb (2 at 3.03 and 2 at 3.17 Å)", "Mn": "7 B (1 at 2.16, 2 at 2.18 and 4 at 2.26 Å), 6 Mn (4 at 2.72 and 2 at 3.03 Å) and 2 Nb at 2.86 Å", "B1": "3 B (2 at 1.79 and 1 at 1.85 Å), 2 Mn at 2.18 Å and 4 Nb at 2.38 Å", "B2": "2 B at 1.79 Å (116° apart), 5 Mn (1 at 2.16 and 4 at 2.26 Å) and 2 Nb at 2.46 Å"}, "lowest_mixture_of_other_formulas": [{"formula": "NbMnB3", "space_group": "Cmcm", "share_of_atoms": 0.714, "formation_energy_eV_per_atom": -0.647, "structure_is_from": "OQMD"}, {"formula": "MnB", "space_group": "Pnma", "share_of_atoms": 0.286, "formation_energy_eV_per_atom": -0.468, "structure_is_from": "the Materials Project"}], "energy_above_that_mixture_meV_per_atom": -9}, "structure": {"cell": {"a": 3.027, "b": 3.166, "c": 12.95}, "sites": [["Nb", "2a", 0, 0, 0], ["Mn", "4j", 0.5, 0, 0.1877], ["B", "4i", 0, 0, 0.4285], ["B", "4j", 0.5, 0, 0.3548]], "relaxed_in": "r²SCAN", "before_relaxation": {"source": "a calculated one, made by putting other elements into a structure from the Materials Project or the Crystallography Open Database and relaxing it with the learned potential PET-OMat", "space_group": "Immm", "cell": {"a": 3.036, "b": 3.164, "c": 12.905}, "sites": [["Nb", "2a", 0, 0, 0], ["Mn", "4j", 0.5, 0, 0.1872], ["B", "4i", 0, 0, 0.4273], ["B", "4j", 0.5, 0, 0.3527]]}}, "notes_on_the_results": {"notes": ["The relaxed crystal is itself among the listed phases, one built by analogy with a form of TaMn₂B₄.", "Its electrons could fill whole bands, but these overlap the next by at least 1.20 eV."]}, "run_times": {"relaxation_and_ground_state": ["The learned potential PET-OMat, first guess at the structure, which DFT may not use (7 atoms): 8 s on 4 vCPUs (Intel Xeon).", "r²SCAN single point, 10 runs (7 atoms): from 8 s (144 k-points, spin-polarised) to 17 s (675 k-points, spin-polarised, light settings) on 4 vCPUs (AMD EPYC), summing to 2.1 min.", "r²SCAN single point, 15 runs (spin-polarised): from 9 s (7 atoms, 1,600 k-points, light settings) to 46 s (28 atoms, 400 k-points, light settings) on 16 vCPUs (AMD EPYC), summing to 3.8 min.", "r²SCAN relaxation, 4 runs (spin-polarised): from 12 s (7 atoms, 576 k-points, 6 steps) to 33 s (14 atoms, 702 k-points, 4 steps) on 16 vCPUs (AMD EPYC), summing to 90 s.", "r²SCAN single point with band energies (7 atoms, 1,600 k-points, bands at 571 k-points, spin-polarised): 18 s on 16 vCPUs (AMD EPYC).", "Together these used 99 vCPU-minutes."]}}